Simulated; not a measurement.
{"formula": "Co7Zn", "space_group": "Fm-3m", "property": "magnetic ground state among collinear orders", "method": {"name": "r²SCAN", "program": "dft", "known_error": "On metals of V to Ni other than oxides and halides in our tests, it told rightly whether a magnet has a net moment or is an antiferromagnet in 82 of 96, made strong magnets' net moments 14% too large on average, and gave moments to 13 of 22 that have no magnetic order. Its competing phases and elements may have used any of our builds. Put on one zero, their energies agreed within 0.13 meV per atom in nine of ten, but about one magnetic run in fifty ended in another state."}, "notes": ["The moments are spins alone, and a site's is that within a sphere whose radius is about 0.4 of its atom's shortest bond.", "A label such as Co1 counts that element's sites, in the structure's order.", "Moments that are too large can reverse the polarisation's sign, as they do in iron.", "r²SCAN puts the magnetic metals Cr, Fe and Co too low in energy beside many of their compounds, so one that has been made can seem unstable, most of all where that element is among its competing phases.", "In our tests r²SCAN made most magnetic metals' net moments too large, a few by over half. A weak moment can be several times too large, and even a large one may not be real."], "caution": "Some of these results are doubtful; see the notes after them.", "values": {"magnetic_order": "ferromagnetic", "kind_of_order_is_decided_in_this_method": true, "net_moment_μB_per_formula_unit": 12.51, "magnetisation_T": 1.63, "site_moments_μB": {"Co1": 2.0, "Co2": 1.88, "Zn": -0.05}, "spin_polarisation_at_fermi_level_percent": -75, "list_of_orders": [{"order": "parallel spins", "energy_meV_per_magnetic_atom": 0}, {"order": "spins opposed in all of the Co1–Co2 pairs at 2.51 Å and none of the Co2–Co2 pairs at 2.51 Å", "energy_meV_per_magnetic_atom": 116}, {"order": "spins opposed in 1/4 of the Co1–Co2 pairs at 2.51 Å and 1/4 of the Co2–Co2 pairs at 2.51 Å", "energy_meV_per_magnetic_atom": 149}]}, "structure": {"cell": {"a": 7.093}, "sites": [["Co", "4a", 0, 0, 0], ["Co", "24d", 0, 0.25, 0.25], ["Zn", "4b", 0.5, 0.5, 0.5]], "relaxed_in": "r²SCAN", "starting_structure": "a calculated one from the Alexandria database"}, "ground_state": {"method": "r²SCAN", "program": "dft", "energy_above_hull_meV_per_atom": 69}, "notes_on_the_results": {"notes": ["By their coarse meshes of k-points, the list's energies can be several meV off.", "The polarisation is averaged over about 0.1 eV, and is negative since it favours the minority spin.", "This is the lowest state found from 11 collinear starts. The list's distances and energies, per Co, are from rougher runs with fewer k-points, on the structure relaxed from parallel spins. The list leaves out further states, from +171 up."]}}